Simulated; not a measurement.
{"series": "TaHCp2* (Cp is cyclopentadienyl, C5H5), on the clean faces of conductors", "what_changes": "the face", "about": "These values are gathered from the members' own records, and the series may have further members that aren't given here. A pair of members is compared in the methods that have both. The methods disagree on it if two put it in opposite orders, each by more than any stated margin, and it's otherwise too close to tell if one is within that margin. Signs are counted likewise. A percentage is null where the mean size is within the margin. Agreement between methods doesn't show that they're right.", "quantities": [{"quantity": "the energy of Ta(solid) + 10 CH4(g) → TaHCp2* + 14.5 H2(g), in eV", "methods_and_checks": ["Plane-wave PAW DFT. rev-vdW-DF2 made the structures and vibrations, from starts that learned potentials proposed, and r²SCAN+rVV10, optB88-vdW and RPBE are single points on those structures. optB88-vdW is close kin to rev-vdW-DF2, so their agreement shows little, and RPBE has no dispersion, so it binds large fragments too weakly. A star marks what is adsorbed. Each fragment is alone in its cell on a clean face, where a film that grows is crowded and rough. Energies are electronic, with no zero-point energy unless they say so. Against 9 binding energies of H, O and small molecules on Ru, Rh and Ir, derived from measurements, the mean absolute error was 0.33 eV (29% of the mean size) in rev-vdW-DF2, 0.49 (43%) in r²SCAN+rVV10, 0.33 (29%) in optB88-vdW and 0.29 (25%) in RPBE. In rev-vdW-DF2, all of them were too strong. RPBE's error is mostly that of NH₃ and two alkanes, which it binds too weakly or not at all. In rev-vdW-DF2, 7 differences between them of over 0.2 eV (0.61 on average) were 25% off, and 100% had the right sign. So rev-vdW-DF2 missed our pass mark (0.2 eV and 25%, with differences under 50% off and 85% right in sign). Trends between faces are barely tested. No measured case had a halogen, a precursor or a large ligand, or was on Mo or a compound. In all 26 whole reactions that were checked against tabulated enthalpies (of metal halides, carbonyls and RuO₄), all four methods put the way from the gaseous precursor to the film too far uphill, by a mean 1.6 to 1.9 eV a molecule (47% to 57% of the mean size). Their spread doesn't show this error, and how it's shared among the steps is unknown."], "members": [{"member": "TaSi₂(10-12)", "rev-vdW-DF2": 9.33, "r²SCAN+rVV10": 10.53, "optB88-vdW": 9.26, "RPBE": 12.08}, {"member": "ε-TaN(10-11)", "note": "It has a ring that lies on the slab, and holds its Ta by only one carbon, so it's well on the way to splitting. In DFT 1 of its 3 starts didn't stay whole, and the lowest of those became TaH(Cp)* + (Cp)*, so this minimum may be a high and short-lived one, whose energy is no guide to how strongly the face binds it.", "rev-vdW-DF2": 7.36, "r²SCAN+rVV10": 8.29, "optB88-vdW": 7.32, "RPBE": 11.08}], "agreement": {"margin": 0.05, "all methods but RPBE": {"on_each_member's_sign": {"agree": 2, "disagree": 0}, "on_each_pair's_order": {"agree": 1, "disagree": 0}}, "all methods": {"on_each_member's_sign": {"agree": 2, "disagree": 0}, "on_each_pair's_order": {"agree": 1, "disagree": 0}}, "r²SCAN+rVV10 against rev-vdW-DF2": {"on_each_member's_sign": {"agree": 2, "disagree": 0}, "on_each_pair's_order": {"agree": 1, "disagree": 0}, "mean_difference": 1.06, "mean_absolute_difference_as_percent_of_the_mean_size": 12.8, "mean_absolute_difference_in_changes_between_members_as_percent_of_their_mean_size": 13.7}, "optB88-vdW against rev-vdW-DF2": {"on_each_member's_sign": {"agree": 2, "disagree": 0}, "on_each_pair's_order": {"agree": 1, "disagree": 0}, "mean_difference": -0.055, "mean_absolute_difference_as_percent_of_the_mean_size": 0.7, "mean_absolute_difference_in_changes_between_members_as_percent_of_their_mean_size": 1.5}, "RPBE against rev-vdW-DF2": {"on_each_member's_sign": {"agree": 2, "disagree": 0}, "on_each_pair's_order": {"agree": 1, "disagree": 0}, "mean_difference": 3.23, "mean_absolute_difference_as_percent_of_the_mean_size": 38.8, "mean_absolute_difference_in_changes_between_members_as_percent_of_their_mean_size": 49.2}}}]}